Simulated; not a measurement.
{"formula": "Sc5Mg2Rh2Ag", "space_group": "P4/mbm", "property": "plasma frequency and Fermi velocity", "method": {"name": "r²SCAN", "program": "The DFT code and BoltzTraP2 26.3.1", "known_error": "In our tests on 28 metals, its plasma frequencies missed the measured ones by 13% in the median and were mostly too high, most of all in the magnets Fe and FeSn, at 1.7 and 2.6 times the measured."}, "notes": ["BoltzTraP2 interpolated the bands from 2340 irreducible k-points. The sums over the Fermi surface are at 300 K, without spin–orbit coupling. The plasma frequency is Drude's, unscreened. All electrons are taken to have one mean free path λ, which isn't calculated. Correlations that make electrons heavier are left out."], "structure": {"cell": {"a": 11.096, "c": 3.44}, "sites": [["Sc", "2c", 0, 0.5, 0.5], ["Sc", "8j", 0.0718, 0.2045, 0.5], ["Mg", "4g", 0.1751, 0.6751, 0], ["Rh", "4g", 0.3701, 0.8701, 0], ["Ag", "2a", 0, 0, 0]], "relaxed_in": "r²SCAN", "starting_structure": "a calculated one from the Alexandria database"}, "values": {"plasma_frequency_eV": 2.55, "rms_fermi_velocity_1e5_m_per_s": 2.56, "resistivity_times_mean_free_path_1e-16_ohm_m2": 21.9, "lowest_plasma_frequency_eV": 2.05, "highest_plasma_frequency_eV": 3.34, "resistivity_times_mean_free_path_along_best_axis_1e-16_ohm_m2": 14.6, "resistivity_times_mean_free_path_along_worst_axis_1e-16_ohm_m2": 29.3}, "ground_state": {"method": "r²SCAN", "program": "dft", "energy_above_hull_meV_per_atom": 45, "magnetic_order": "none"}, "notes_on_the_results": {"notes": ["The plasma frequency is 2.05 eV in the ab plane and 3.34 along c, with a root mean square of 2.55. On their own k-mesh, these sums have 0.80 states per eV and atom at the Fermi level.", "The resistivity times λ is 29.3 × 10⁻¹⁶ Ω m² in the ab plane and 14.6 along c, with a harmonic mean of 21.9."]}, "run_times": {"this_property": ["r²SCAN single point with band energies, 13 runs (20 atoms, 108 k-points): from 13 s (bands at 30 k-points) to 3.4 min (bands at 320 k-points) on 16 vCPUs (Intel Xeon), summing to 20 min.", "BoltzTraP2, band interpolation and Boltzmann transport, 6 runs (20 atoms, 14 bands): from 4 s (150 irreducible k-points) to 48 s (2,340 irreducible k-points) on 4 vCPUs (Intel Xeon), summing to 81 s.", "Together these used 5.3 vCPU-hours."]}}